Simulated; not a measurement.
{"formula": "K2AcBiS4", "space_group": "P2/m", "property": "spin–orbit splittings at the band edges", "method": {"name": "r²SCAN with spin–orbit coupling", "program": "dft", "known_error": "In our tests on 11 semiconductors with no atom heavier than tellurium, r²SCAN's split-off energies were typically 5% under the measured ones (in Carrier and Wei, arXiv:cond-mat/0403409), while its gaps are usually too narrow, and its spin splittings have had only one test against measurement (Sakano et al., arXiv:1205.3005)."}, "notes": ["The bands, and so the gap, were made self-consistent with spin–orbit coupling, with no atom moved.", "The crystal has an inversion, which with time reversal keeps every level twofold, so no band's spins are split.", "Coordinates of k are in the reciprocal axes of the conventional cell.", "The remaining notes are on the crystal's structure and ground state.", "Without spin–orbit coupling, the gap in r²SCAN+rVV10 of a compound of Pb, Bi or Po can be far wider than the real one, as it is in PbTe and Bi₂Te₃.", "With spin–orbit coupling a gap in r²SCAN+rVV10 is usually too narrow, so it needn't be nearer the real one than the gap without."], "values": {"r²SCAN_gap_without_the_coupling_eV": 2.34, "r²SCAN_gap_with_the_coupling_eV": 1.9, "valence_top_at": "zone-boundary point k = (0, 0.5, 0)", "conduction_bottom_at": "zone-boundary point k = (0, 0, 0.5)", "valence_spin_splitting_meV": 0, "valence_spin_splitting_coefficient_α_eV_Å": 0, "conduction_spin_splitting_meV": 0, "conduction_spin_splitting_coefficient_α_eV_Å": 0}, "structure": {"cell": {"a": 7.362, "b": 4.267, "c": 7.721, "beta": 108.59}, "sites": [["K", "1a", 0, 0, 0], ["K", "1e", 0.5, 0.5, 0], ["Bi", "1f", 0, 0.5, 0.5], ["Ac", "1g", 0.5, 0, 0.5], ["S", "2m", 0.2282, 0, 0.7145], ["S", "2n", 0.2496, 0.5, 0.2815]], "relaxed_in": "r²SCAN+rVV10", "starting_structure": "a calculated one from the Alexandria database"}, "ground_state": {"method": "r²SCAN+rVV10", "program": "dft", "energy_above_hull_meV_per_atom": 8, "magnetic_order": "none"}, "notes_on_the_results": {"notes": ["Without the coupling, neither edge is a threefold level that lies clear of the other bands, so no split-off energy is given."]}, "run_times": {"this_property": ["r²SCAN single point, 2 runs (8 atoms): 12 s (48 k-points) and 49 s (168 k-points) on 4 vCPUs (Intel Xeon).", "r²SCAN single point with band energies, 3 runs (8 atoms, 48 k-points): from 10 s (bands at 35 k-points) to 59 s (bands at 110 k-points) on 4 vCPUs, summing to 94 s.", "r²SCAN+SOC single point with band energies (8 atoms, 48 k-points, with a search for the band edges over many further k-points): 3.0 min on 16 vCPUs (Intel Xeon).", "Together these used 59 vCPU-minutes."]}}